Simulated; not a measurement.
{"formula": "PuO2(SeO3)", "space_group": "P2_1/m", "property": "phonon spectrum", "method": {"name": "harmonic phonons by finite displacements in r²SCAN+rVV10", "program": "Our DFT code for the forces and phonopy 4.13 for the interpolation, with our own scripts for the force constants and sums", "known_error": "In our tests of r²SCAN, 11 of 136 crystals with a measured structure had an imaginary mode, and in 7 crystals whose lowest mode was at 20i to 73i cm⁻¹, VASP's lay within 9 cm⁻¹ of it."}, "notes": ["The force constants are from frozen waves at 8 distinct wavevectors, on a superlattice that is at least 8 Å across.", "The LO–TO splitting is from Born charges and ε∞ found by perturbation theory in our DFT code with PBEsol+U, on the crystal as relaxed in PBEsol+U, with a U of 4 eV on Pu, so the longitudinal modes and the highest frequency are less sure than the rest.", "The optical frequencies at Γ are without the shift of the longitudinal modes.", "The zone's boundary is listed only where a wave doubles the cell.", "The dispersion's lines are in the reciprocal axes of the conventional cell, and run from Γ up to the wave that doubles the primitive cell. A point with * is interpolated, which is least sure for the lowest branches, and can make a real mode imaginary. At ζ = 0 the longitudinal modes have their shift for that direction. On a superlattice under 10 Å across, a low mode with * can be off by half or more, as one was in our test of HfVGe.", "A negative frequency is an imaginary one.", "Wavevectors q are in the reciprocal axes of the conventional cell.", "The vibrations are calculated without spin–orbit coupling, which can shift them with such heavy atoms.", "We haven't tested the vibrations of any compound of Np, Pu, Am or Cm against measurement.", "The remaining notes are on the crystal's structure and ground state.", "A partly filled 5f shell has several states in r²SCAN, and a calculation can end in one that is up to 0.1 eV per atom above the lowest, with another gap and another ranking of the magnetic orders.", "r²SCAN puts the filled 5f levels of plutonium too high and the empty ones too low, so the real gap may be much wider than r²SCAN's, as it was by 1.5 to 2 eV in our tests of three dioxides.", "r²SCAN+rVV10 can choose the wrong magnetic order, or give one to a crystal that really has none."], "caution": "Some of these results are doubtful; see the notes after them.", "values": {"has_imaginary_modes": true, "most_imaginary_frequency_cm-1": -54, "most_imaginary_at": "q = (1/2, 0, 0)", "highest_frequency_cm-1": 1006, "optical_frequencies_at_gamma_cm-1": [38, 74, 81, 100, 129, 137, 150, 152, 169, 170, 175, 175, 186, 216, 217, 227, 230, 280, 297, 298, 310, 316, 342, 368, 370, 461, 469, 472, 489, 685, 696, 709, 784, 811, 819, 861, 873, 945, 972], "highest_longitudinal_frequency_at_gamma_cm-1": 1006, "frequencies_at_zone_boundary_cm-1": {"q = (1/2, 0, 0)": [-54, 58, 73, 76, 85, 86, 99, 119, 137, 148, 153, 159, 176, 185, 190, 194, 206, 219, 225, 247, 259, 263, 279, 300, 306, 319, 370, 376, 474, 481, 506, 516, 688, 713, 718, 744, 828, 845, 846, 855, 944, 963], "q = (0, 0, 1/2)": [-1, 19, 28, 40, 50, 80, 95, 121, 128, 154, 159, 174, 176, 177, 178, 183, 189, 200, 219, 228, 292, 295, 302, 320, 331, 331, 372, 376, 461, 472, 482, 482, 687, 696, 710, 761, 810, 840, 861, 874, 967, 995], "q = (0, 1/2, 0)": [27, 27, 50, 50, 60, 60, 117, 117, 145, 145, 164, 164, 173, 173, 182, 182, 221, 221, 226, 226, 296, 296, 303, 303, 337, 337, 369, 369, 470, 470, 486, 486, 702, 702, 772, 772, 815, 815, 868, 868, 967, 967], "q = (1/2, 0, 1/2)": [28, 68, 73, 79, 90, 92, 103, 117, 133, 139, 149, 154, 154, 168, 186, 190, 202, 220, 222, 230, 260, 262, 298, 307, 308, 323, 371, 382, 475, 481, 508, 508, 687, 701, 713, 742, 827, 840, 844, 852, 963, 981], "q = (1/2, 1/2, 0)": [37, 37, 68, 68, 81, 81, 112, 112, 124, 124, 172, 172, 182, 182, 193, 193, 212, 212, 232, 232, 260, 260, 292, 292, 311, 311, 373, 373, 476, 476, 513, 513, 705, 705, 726, 726, 837, 837, 851, 851, 954, 954], "q = (0, 1/2, 1/2)": [43, 43, 48, 48, 58, 58, 99, 99, 143, 143, 168, 168, 176, 176, 180, 180, 196, 196, 224, 224, 294, 294, 320, 320, 326, 326, 373, 373, 467, 467, 482, 482, 696, 696, 734, 734, 826, 826, 867, 867, 982, 982], "q = (1/2, 1/2, 1/2)": [52, 52, 79, 79, 89, 89, 116, 116, 124, 124, 150, 150, 176, 176, 182, 182, 212, 212, 223, 223, 260, 260, 304, 304, 315, 315, 377, 377, 479, 479, 508, 508, 695, 695, 724, 724, 836, 836, 847, 847, 972, 972]}, "dispersion_cm-1": {"(ζ, 0, 0)": {"ζ = 0": [0, 0, 0, 38, 74, 81, 100, 129, 137, 150, 152, 169, 170, 175, 181, 186, 216, 217, 230, 234, 280, 297, 307, 310, 316, 342, 370, 384, 461, 472, 489, 535, 685, 709, 761, 784, 811, 819, 861, 873, 945, 972], "ζ = 1/4*": [-7, 28, 60, 78, 82, 90, 104, 108, 115, 143, 151, 152, 175, 188, 191, 205, 210, 218, 223, 244, 280, 282, 289, 304, 308, 313, 371, 379, 475, 477, 505, 521, 685, 704, 743, 766, 820, 832, 852, 867, 944, 967], "ζ = 1/2": [-54, 58, 73, 76, 85, 86, 99, 119, 137, 148, 153, 159, 176, 185, 190, 194, 206, 219, 225, 247, 259, 263, 279, 300, 306, 319, 370, 376, 474, 481, 506, 516, 688, 713, 718, 744, 828, 845, 846, 855, 944, 963]}, "(0, ζ, 0)": {"ζ = 0": [0, 0, 0, 39, 74, 81, 100, 129, 137, 152, 162, 169, 170, 175, 185, 186, 216, 217, 227, 230, 290, 297, 298, 310, 329, 342, 368, 370, 469, 472, 482, 489, 696, 709, 768, 784, 811, 819, 861, 873, 958, 972], "ζ = 1/4*": [15, 25, 30, 37, 71, 76, 101, 133, 136, 150, 162, 167, 171, 174, 183, 185, 218, 219, 227, 228, 293, 298, 298, 308, 332, 341, 368, 370, 470, 471, 483, 489, 698, 706, 768, 779, 812, 818, 863, 872, 961, 971], "ζ = 1/2": [27, 27, 50, 50, 60, 60, 117, 117, 145, 145, 164, 164, 173, 173, 182, 182, 221, 221, 226, 226, 296, 296, 303, 303, 337, 337, 369, 369, 470, 470, 486, 486, 702, 702, 772, 772, 815, 815, 868, 868, 967, 967]}, "(0, 0, ζ)": {"ζ = 0": [0, 0, 0, 38, 74, 81, 103, 129, 137, 150, 152, 169, 170, 175, 176, 186, 216, 217, 228, 230, 280, 297, 298, 315, 316, 342, 370, 371, 461, 472, 481, 489, 685, 699, 709, 784, 819, 823, 861, 873, 945, 1006], "ζ = 1/4*": [13, 17, 29, 35, 59, 80, 98, 127, 132, 153, 155, 172, 172, 174, 178, 185, 200, 213, 218, 227, 290, 297, 298, 317, 324, 337, 371, 373, 461, 472, 481, 486, 686, 698, 709, 772, 812, 834, 861, 874, 957, 1000], "ζ = 1/2": [-1, 19, 28, 40, 50, 80, 95, 121, 128, 154, 159, 174, 176, 177, 178, 183, 189, 200, 219, 228, 292, 295, 302, 320, 331, 331, 372, 376, 461, 472, 482, 482, 687, 696, 710, 761, 810, 840, 861, 874, 967, 995]}}, "density_of_states": {"bin_width_cm-1": 100, "percent_of_modes": [15, 23, 15, 13, 7, 3, 3, 6, 10, 5, 0], "percent_imaginary": 0.4}, "mean_frequency_cm-1": null, "zero_point_energy_meV_per_atom": null, "vibrational_entropy_J_per_K_mol_atoms": null, "isochoric_heat_capacity_J_per_K_mol_atoms": null}, "structure": {"cell": {"a": 4.245, "b": 9.157, "c": 5.276, "beta": 88.74}, "sites": [["Pu", "2a", 0, 0, 0], ["Se", "2e", 0.4277, 0.25, 0.6755], ["O", "2e", 1.0427, 0.25, 0.7809], ["O", "4f", -0.0193, 0.0943, 0.2862], ["O", "4f", 0.517, 0.1028, 0.8597]], "relaxed_in": "r²SCAN+rVV10", "starting_structure": "a guess, made by putting other elements into another crystal's structure, and relaxing or resizing it with learned potentials"}, "ground_state": {"method": "r²SCAN+rVV10", "program": "our DFT code", "energy_above_hull_meV_per_atom": 0, "magnetic_order": "ferromagnetic", "kind_of_order_is_decided_in_this_method": false}, "notes_on_the_results": {"notes": ["There are imaginary modes at 2 of the 8 wavevectors that were calculated. The lowest calculated mode is 54i cm⁻¹ at q = (1/2, 0, 0). It has 98% of its kinetic energy on O. O moves furthest. So the crystal would distort at 0 K, unless zero-point motion prevents it. Heat can make such a structure stable, which harmonic phonons can't show.", "The sums over the modes don't count as values, since they need every mode to be real. With every imaginary mode, which is 0.4% of all, taken as a real one of the same size, the sums over the zone give a mean frequency of 367 cm⁻¹, a zero-point energy of 68.3 meV per atom, and at 298 K an entropy of 23.4 and a heat capacity of 18.7 J/(K·mol of atoms). The lowest gap in the spectrum runs from 247 to 259 cm⁻¹.", "The forces are those of its calculated ferromagnetic order at 0 K.", "The remaining notes are on the crystal's structure and ground state.", "The ground state's moments on plutonium are the spins alone, without the orbital moments that spin–orbit coupling brings. The real moments on plutonium, and their order, may be quite different, or they may vanish.", "The magnetic order is undecided, since the lowest states are too close to rank with confidence.", "The gap depends on the order: in r²SCAN+rVV10 and on the same k-points, another state, with opposed spins and no net moment, has a gap that is 0.09 eV wider."]}, "run_times": {"this_property": ["Our DFT code, r²SCAN+rVV10 single point, 110 runs (spin-polarised): from 4.7 min (14 atoms, 128 k-points) to 45 min (28 atoms, 64 k-points) on 16 vCPUs, summing to 37 h.", "Our DFT code, PBEsol+U single point, 4 runs (14 atoms, spin-polarised): from 24 s (24 k-points, light settings) to 56 s (48 k-points) on 4 vCPUs (Intel Xeon), summing to 2.4 min.", "Our DFT code, PBEsol+U single point (14 atoms, 48 k-points, spin-polarised): 2.5 min on 16 vCPUs (Intel Xeon).", "Our DFT code, PBEsol+U search for the lowest filling of the orbitals, 2 runs (14 atoms, spin-polarised, light settings): 23 s (12 k-points) and 5.7 min (18 k-points) on 4 vCPUs (Intel Xeon).", "Our DFT code, PBEsol+U relaxation, stopped by an error (14 atoms, 48 k-points, spin-polarised, 30 steps): 2.4 min on 16 vCPUs (AMD EPYC).", "Our DFT code, PBEsol+U relaxation, 2 runs (14 atoms, spin-polarised, 2 steps): 36 s (180 k-points) and 45 s (40 k-points) on 16 vCPUs.", "Our DFT code, PBEsol+U single point with band energies, 2 runs (14 atoms, 180 k-points, spin-polarised): 13 s (bands at 20 k-points) and 21 s (bands at 118 k-points) on 16 vCPUs (AMD EPYC).", "Our DFT code, PBEsol+U DFPT permittivity and Born charges with their ground state (14 atoms, 84 k-points, 128-point k-mesh for the field's response in a reduced basis, spin-polarised): 93 s on 16 vCPUs (AMD EPYC).", "phonopy, phonon spectrum and thermal properties from given force constants (14 atoms): 5 s on 4 vCPUs (AMD EPYC).", "phonopy, phonon density of states from given force constants (14 atoms): 3 s on 4 vCPUs (AMD EPYC).", "phonopy, phonon dispersion from given force constants (14 atoms): 2 s on 4 vCPUs (AMD EPYC).", "Together these used 594 vCPU-hours."]}}